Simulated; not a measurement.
{"formula": "CrH", "space_group": "P6_3/mmc", "property": "the elastic constants, and the bulk, shear and Young's moduli", "method": {"name": "small strains, starting from the crystal as relaxed in vdW-DF3-opt2", "program": "VASP 6.6.1", "run_in": "vdW-DF3-opt2", "as_run": ["VASP strained the relaxed crystal, in vdW-DF3-opt2."], "in_general": "The cell is strained slightly along each independent direction, its atoms are relaxed, and the elastic constants are read from the stresses, in the ground state's own method and magnetic order. The moduli are Hill's means for a dense polycrystal at 0 K. They say how a perfect crystal gives at first, and nothing of when it yields or breaks. Our DFT code, VASP or ABINIT gives the forces and stresses, and our own scripts fit the constants to them. Outside our DFT code they also relax the atoms, and they correct VASP's stress for its cutoff."}, "notes": ["VASP strained the relaxed crystal, in vdW-DF3-opt2."], "structure": {"cell": {"a": 2.658, "c": 4.32}, "sites": [["Cr", "2c", "1/3", "2/3", 0.25], ["H", "2a", 0, 0, 0]], "relaxed_in": "vdW-DF3-opt2", "starting_structure": "a calculated one from the Alexandria database"}, "values": {"bulk_modulus_in_GPa": 258, "shear_modulus_in_GPa": 162, "Young's_modulus_in_GPa": 403}, "notes_on_the_results": {"notes": ["Elastic constants in GPa (atoms relaxed under strains of about 2%, x along a and y in the plane of a and b): C₁₁ = 446, C₁₂ = 175, C₁₃ = 151, C₃₃ = 482, C₄₄ = 194.", "A polycrystal, by Hill's mean: bulk modulus 258 GPa, shear modulus 162 GPa, Young's modulus 403 GPa, Poisson's ratio 0.24."]}, "run_times": {"this_calculation": ["The learned potential PET-OMat, finite-difference Hessian to precondition DFT's relaxation, 4 runs (4 atoms): 1 to 8 s each on 4 vCPUs (Intel Xeon), summing to 18 s.", "VASP, vdW-DF3-opt2 relaxation in a fixed cell for the elastic constants, 4 runs (4 atoms, 13,328 k-points): from 53 s (1 step) to 12 min (3 steps) on 16 vCPUs, summing to 24 min.", "Together these used 6.3 vCPU-hours."]}}